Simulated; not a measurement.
{"formula": "Cs2CoPd2S4", "space_group": "Fmmm", "property": "orbital make-up of the electronic states", "method": {"name": "r²SCAN+rVV10, with Löwdin's projections of the states", "program": "our DFT code", "known_error": "In our tests on 61 crystals, our DFT code and VASP agreed within 0.05 eV on a centre and 1 point on a share nine times in ten, but another choice of orbitals often changes a share by 10 to 60% of itself, and typically moves a centre by 0.1 eV, or by 0.3 for an early metal's d and 0.7 for a metal's p."}, "notes": ["Our DFT code projects the states on free atoms' orbitals, made orthogonal by Löwdin's method, and our own script averages over energy, so counts and shares are approximate.", "A shell's centre is the mean energy of the middle 80% of its filled states, over all its element's atoms, and its marks are the means around their 10% and 90% points. Its count includes its share of the bonds, so a formally empty shell has one too.", "Energies are from the valence-band top, and states are counted down to −12 eV, or −17 for Cs 5p and S 3p. A shell may have gaps between its marks, so its centre is a mean and needn't be a level. Weight in a distant band can pull a mark far out, and the centre too.", "The shares of the highest filled and the lowest empty state are means over any states that are degenerate with them. Those within 0.3 eV can differ, since a flatter band nearby can outweigh that state.", "The rest of the states lies in shells that aren't named, such as most elements' outer s, or in no orbital, as between the atoms. Most metals' empty p shells aren't projected on, so their neighbours' counts and shares take in part of that weight.", "The empty d shell of Cs isn't projected on, so the other atoms' shares take in part of that weight.", "These states are calculated without spin–orbit coupling, which would split Cs 5p.", "The remaining notes are on the crystal's structure and ground state.", "r²SCAN's large moments can open a gap in a chalcogenide or pnictide of Fe, Co or Ni that is really a metal, as FeSe is, though a real gap may also be over twice as wide.", "r²SCAN+rVV10 can choose the wrong magnetic order, or give one to a crystal that really has none."], "caution": "The crystal's structure or ground state is in some doubt; see the notes after the results.", "values": {"filled_shells": {"Cs 5p": {"electrons_per_atom": 6.0, "centre_eV": -9.01, "lower_mark_eV": -9.4, "upper_mark_eV": -8.4}, "Co 3d": {"electrons_per_atom": 7.7, "centre_eV": -1.83, "lower_mark_eV": -4.4, "upper_mark_eV": -0.3}, "Pd 4d": {"electrons_per_atom": 8.9, "centre_eV": -3.13, "lower_mark_eV": -5.4, "upper_mark_eV": -1.4}, "S 3p": {"electrons_per_atom": 4.7, "centre_eV": -3.63, "lower_mark_eV": -5.7, "upper_mark_eV": -1.2}}, "shares_within_0.3_eV_of_the_valence_band_top_percent": {"Co 3d": 66, "S 3p": 15, "Pd 4d": 12, "the rest": 7}, "shares_within_0.3_eV_of_the_conduction_band_bottom_percent": {"S 3p": 41, "Co 3d": 26, "Pd 4d": 22, "the rest": 12}, "shares_of_the_highest_filled_state_percent": {"Co 3d": 67, "S 3p": 14, "Pd 4d": 13, "the rest": 6}, "shares_of_the_lowest_empty_state_percent": {"S 3p": 45, "Pd 4d": 28, "Co 3d": 9, "the rest": 17}}, "structure": {"cell": {"a": 6.29, "b": 10.192, "c": 14.27}, "sites": [["Cs", "8i", 0, 0, 0.3366], ["Co", "4a", 0, 0, 0], ["Pd", "8e", 0.25, 0.25, 0], ["S", "16m", 0, 0.1607, 0.1052]], "relaxed_in": "r²SCAN+rVV10", "starting_structure": "a calculated one, made by putting other elements into a structure from the Materials Project or the Crystallography Open Database and relaxing it with the learned potential PET-OMat"}, "ground_state": {"method": "r²SCAN+rVV10", "program": "our DFT code", "energy_above_hull_meV_per_atom": 19, "magnetic_order": "antiferromagnetic"}, "notes_on_the_results": {"notes": ["The highest energy at which Cs 5p holds most of the states is −8.64 eV, and the next band begins 2.10 eV above that.", "The remaining notes are on the crystal's structure and ground state.", "In its magnetic order, a distortion strains the crystal by up to 1.1% and shifts atoms by up to 0.02 Å, which is averaged out in the structure that is given."]}, "run_times": {"this_property": ["Our DFT code, r²SCAN+rVV10 single point with density of states (36 atoms, 36 k-points, 240-point k-mesh for the density of states, spin-polarised): 8.9 min on 16 vCPUs (Intel Xeon)."]}}